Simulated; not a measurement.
{"material": "perovskite SrTiO₃, as a (001) film clamped to the lattice of SrRuO₃", "wanted": "its permittivity, soft modes and gap, as a capacitor's dielectric", "series": ["perovskite SrTiO₃, as a (hkl) film clamped to the lattice of SrRuO₃: the film's plane changes", "perovskite SrTiO₃, as a (001) film clamped to the lattice of an electrode: the electrode changes", "perovskite ATiO₃, as a (001) film clamped to the lattice of SrRuO₃: A changes"], "method": "Plane-wave PAW DFT in VASP 6.6.1 (a patched build, r10), at 0 K and without spin, in a neutral periodic cell, Sr₄Ti₄O₁₂. It has a cutoff of 600 eV, mostly the GW potentials, a correction for Pulay stress, and 16 k-points, moved a quarter of a step off Γ. The learned potential PET-MAD searched for distortions from 34 shaken starts, in 2 orientations, and PBEsol relaxed its lowest 3 minima and went on from the lowest. Each functional relaxed the atoms and the lattice itself, and went on downhill wherever a vibration at Γ was unstable, alone or with a strain, whose stiffness was taken from the learned potential. So only distortions with this cell's period were tried. The film is a bulk cell with no surfaces, which can stretch and shear out of its plane. Its strain is counted from the stress-free cell's lattice in the same functional, made cubic at its own volume, and is positive in tension. The electrode gives only its lattice, which is relaxed in that functional without spin. The misfit is between the two crystals' lattices, each averaged to its ideal phase's symmetry. Force constants are by central differences: along all 57 directions in PBEsol, and along the soft and polar ones (13 in r²SCAN+rVV10 and 16 in the LDA) in the others, with PBEsol's between the rest. Optical permittivities and Born charges are by perturbation theory, which VASP doesn't have for meta-GGAs. So each permittivity that is labelled r²SCAN+rVV10 has that functional's structure and forces, but PBEsol's optical part and Born charges on that structure. For fields of 1 MV/cm, the atoms are relaxed at fixed strain under the field's forces on their zero-field Born charges, with the symmetry that the field leaves. Gaps are on a finer mesh through Γ. A hybrid's is for the r²SCAN+rVV10 structure, as PBEsol's gap there plus the hybrid's change from it on a coarse mesh. The dielectric-dependent hybrid is PBE0 with its share of exact exchange set to 1 over PBEsol's mean optical permittivity there.", "definitions": "Permittivities are relative and at fixed strain, for one domain with classical ions at 0 K, and have no part from moving walls, hopping defects or carriers. a, b and c are the conventional axes of the ideal perovskite structure, as this cell deforms them. Where it shears them, values along a, b and c are along the three perpendicular directions that lie nearest to them. A mean is a third of the trace. A numerical range is for every force constant being 0.1 eV/Å² stiffer or softer, and a permittivity is given as over a value where a direction that carries a dipole is too flat to resolve. The permittivity between two fields is the change in electric displacement over the change in field, each applied to the relaxed cell. An axis's soft mode is the lowest transverse vibration that gives at least a tenth of the ions' permittivity along it, or else the one that gives most. Where several give about a tenth, a slight change in the forces can change which that is. Even with no strain, a film's plane can split equal vibrations, and so their share. A negative frequency is an imaginary one. A polar distortion is one that allows a polarisation which the ions on their ideal sites wouldn't, and may be only a dopant's off-centring. Shifts are from the nearest ideal sites, less the anions' mean shift. Their polarisation has no part from the electrons, and includes that of the atoms that move around a dopant or vacancy, which isn't ferroelectricity. Space groups hold within 0.012 Å, and coordinations are Hoppe's effective ones. A cell's framework is the bonds of the cations on Ti's sites, up to 1.3 times each one's mean length. The cell counts as its phase while it keeps most of the ideal framework's bonds, gains few others, and keeps roughly its shape, so it may be tilted, distorted, or rebuilt around a dopant.", "known_errors": ["Against measurements, where the first method is judged by marks that were set beforehand. In these checks alone, a cell with any polar distortion counts as having a 1/ε of 0, since none of the measured crystals is ferroelectric.", "1/ε of titanates and KTaO₃ at room temperature, in r²SCAN+rVV10, PBEsol and the LDA: 5 values are off by a mean 46%, 61% and 32%, or with signs −43%, −61% and −12% (mark 20%). That misses. Scored again afterwards, with each polar cell's own permittivity: 5 values are off by a mean 36%, 42% and 32%, or with signs −33%, −41% and −12%.", "1/ε of rutile, titanates and BaZrO₃ under 50 K, in r²SCAN+rVV10, PBEsol and the LDA: 6 values are off by a mean 32%, 49% and 31%, or with signs −27%, −49% and −2.7% (mark 20%). That misses.", "1/ε between undoped oxides or their axes, in r²SCAN+rVV10, PBEsol and the LDA: 20 changes are off by 23%, 24% and 26% of their mean size (mark 50%); the sign is right in 20, 20 and 20 of 20 (mark 80%). That passes. Scored again afterwards, with each polar cell's own permittivity: 20 changes are off by 24%, 26% and 26% of their mean size; the sign is right in 20, 19 and 20 of 20.", "Whether a crystal, alloy or strained film is ferroelectric when cold, in r²SCAN+rVV10, PBEsol and the LDA: it's right in 17, 15 and 17 of 19 (mark 80%). That passes.", "Anatase's soft mode under strain, with no measurement on strained rutile, in r²SCAN+rVV10, PBEsol and the LDA: 3 changes are off by 113%, 121% and 62% of their mean size (mark 50%); the sign is right in 3, 3 and 3 of 3 (mark 100%). That misses.", "SrTiO₃'s permittivity between ±1 MV/cm at room temperature, from a fit that is probably extrapolated, and which of two directions in rutile a field lowers more, in r²SCAN+rVV10, PBEsol and the LDA: 1 value is off by 39%, 54% and 17%, or with signs 39%, 54% and 17% (mark 30%); the sign is right in 1, 1 and 1 of 1 (mark 100%). That misses.", "Undoped oxides' soft modes at room temperature, in r²SCAN+rVV10, PBEsol and the LDA: 11 values are off by a mean 17%, 27% and 15%, or with signs −14%, −27% and −9% (mark 15%). That misses.", "Lattice constants from rutile to RuO₂, IrO₂ and SnO₂, in r²SCAN+rVV10, PBEsol and the LDA: 6 changes are off by 10%, 17% and 16% of their mean size (mark 20%); the sign is right in 6, 6 and 6 of 6 (mark 100%). That passes.", "Undoped oxides' lattice constants at room temperature, in r²SCAN+rVV10, PBEsol and the LDA: 12 values are off by a mean 0.2%, 0.3% and 1.2%, or with signs −0.2%, −0.3% and −1.2% (mark 0.5%). That passes.", "Undoped oxides' optical permittivity, which for the first method is PBEsol's on its structure, in r²SCAN+rVV10, PBEsol and the LDA: 7 values are off by a mean 15%, 16% and 15%, or with signs 15%, 16% and 15% (mark 10%). That misses.", "Undoped oxides' gaps, mostly optical ones, in HSE06, the dielectric-dependent hybrid, r²SCAN+rVV10, PBEsol and the LDA: 18 values are off by a mean 8%, 6%, 29%, 42% and 40%, or with signs −2.6%, 3.0%, −29%, −42% and −40% (mark 10%); 11 changes are off by 38%, 20%, 38%, 48% and 43% of their mean size (mark 50%); the sign is right in 10, 11, 10, 9 and 10 of 11 (mark 80%). That passes.", "Undoped SrTiO₃ is slightly ferroelectric here in r²SCAN+rVV10 and PBEsol, but not in the LDA, so a change that undoes this can raise its permittivity. The real crystal isn't polar even when cold, because of its ions' quantum motion, which is left out here.", "A ferroelectric cell's permittivity is that of one frozen domain. So a dopant or strain that makes it more polar can lower it here, and yet raise it at room temperature, by bringing the Curie point nearer. No such permittivity has a check against measurements.", "A finer k-mesh moved a soft mode's force constant by up to 0.1 eV/Å² in rutile, anatase and SrTiO₃, which is about 3% of a permittivity of 100, and 30% of one of 1,000. Equivalent axes can differ by as much. Four cases were repeated whole on finer meshes, which moved their gaps by under 1%.", "In the first 63 repeats in Quantum ESPRESSO, with other potentials, PBEsol's 1/ε differed by a median 3%. Soft crystals differed more: KTaO₃'s permittivity was about 330 here and 2,500 there, and BaO's 109 and 75.", "The learned potential slightly favours polar forms. Of the first 135 cells that were searched again from another seed, two ended lower, by 1 and 4 meV per formula unit. "], "doubts": ["Some of these results are doubtful; see the notes after them."], "static_permittivity_normal_to_the_film": {"r²SCAN+rVV10": 740, "PBEsol": 257, "LDA": 481}, "static_permittivity_along_a_b_c": {"r²SCAN+rVV10": ["over 220", "over 220", 740], "PBEsol": [300, 300, 257], "LDA": ["over 340", "over 320", 481]}, "mean_static_permittivity": {"r²SCAN+rVV10": "over 320", "PBEsol": 286, "LDA": "over 350"}, "principal_static_permittivities": {"r²SCAN+rVV10": [167, "over 280", 740], "PBEsol": [141, 269, 448], "LDA": [403, "over 330", 500]}, "optical_permittivity_along_a_b_c": {"PBEsol on the r²SCAN+rVV10 structure": [6.14, 6.14, 6.27], "PBEsol": [6.08, 6.08, 6.16], "LDA": [6.23, 6.35, 6.32]}, "normal to the film": {"static_permittivity's_numerical_range": {"r²SCAN+rVV10": [530, "no upper bound"], "PBEsol": [234, 287], "LDA": [401, "no upper bound"]}, "permittivity_between_fields_of_±1_MV_per_cm": {"r²SCAN+rVV10": 209, "PBEsol": 237, "LDA": 196}, "polarisation_gained_in_each_field_uC_per_cm2": {"r²SCAN+rVV10": [16.04, 20.81], "PBEsol": [10.99, 30.84], "LDA": [16.19, 18.32]}, "energy_stored_in_each_field_J_per_cm3": {"r²SCAN+rVV10": [5.47, 6.14], "PBEsol": [4.49, 5.54], "LDA": [5.86, 6.02]}}, "soft_mode_along_a_b_c_per_cm": {"r²SCAN+rVV10": [12, 12, 33], "PBEsol": [20, 20, 94], "LDA": [18, 18, 72]}, "its_share_of_the_ions'_permittivity": {"r²SCAN+rVV10": [0.71, 0.71, 0.31], "PBEsol": [0.49, 0.49, 0.9], "LDA": [0.21, 0.23, 0.54]}, "the_cell's_lowest_and_highest_optical_vibration_per_cm": {"PBEsol": [20, 821]}, "gap_eV": {"r²SCAN+rVV10": 2.41, "PBEsol": 2.1, "LDA": 1.98, "HSE06": 3.52, "dielectric-dependent hybrid": 3.46}, "dielectric-dependent_hybrid's_share_of_exact_exchange": 0.162, "space_group": {"r²SCAN+rVV10": "Cc, with a polar distortion", "PBEsol": "Cc, with a polar distortion", "LDA": "P1, with a polar distortion"}, "a_b_c_A": {"r²SCAN+rVV10": [3.91, 3.91, 3.885], "PBEsol": [3.9, 3.9, 3.883], "LDA": [3.864, 3.864, 3.842]}, "angles_deg": {"r²SCAN+rVV10": [90.0, 90.0, 90.0], "PBEsol": [90.0, 90.0, 90.0], "LDA": [90.0, 90.0, 90.0]}, "volume_per_formula_unit_A3": {"r²SCAN+rVV10": 59.38, "PBEsol": 59.06, "LDA": 57.37}, "mean_polar_shift_of_Ti_along_a_b_c_A": {"r²SCAN+rVV10": [-0.051, -0.053, 0.01], "PBEsol": [-0.059, -0.059, 0.04], "LDA": [-0.037, -0.009, 0.004]}, "polarisation_of_the_ions'_shifts_by_formal_charges_uC_per_cm2": {"r²SCAN+rVV10": 11.0, "PBEsol": 14.2, "LDA": 6.0}, "mean_angle_at_the_anions_that_join_octahedra_deg": {"r²SCAN+rVV10": 172.8, "PBEsol": 170.3, "LDA": 170.8}, "as_a_film": {"normal_along_a_b_c": [0.0, 0.0, 1.0], "electrode's_a_A": {"r²SCAN+rVV10": [3.91], "PBEsol": [3.9], "LDA": [3.864]}, "strain_of_a_that_sets_the_plane_percent": {"r²SCAN+rVV10": [0.32], "PBEsol": [0.19], "LDA": [0.28]}, "mean_stress_in_the_plane_GPa": {"r²SCAN+rVV10": 0.7, "PBEsol": 0.3, "LDA": 0.5}, "energy_over_the_stress-free_cell_meV_per_formula_unit": {"r²SCAN+rVV10": 0.6, "PBEsol": -0.1, "LDA": 1.5}}, "what_explains_them_in_r²SCAN+rVV10": {"by_element": {"Sr": {"mean_bond_A": 2.745, "shortest_bond_A": 2.63, "coordination": 11.6, "largest_shift_A": 0.06, "mean_PBEsol_born_charge_along_a_b_c_e": [2.55, 2.55, 2.53]}, "Ti": {"mean_bond_A": 1.949, "shortest_bond_A": 1.905, "coordination": 5.9, "largest_shift_A": 0.07, "mean_PBEsol_born_charge_along_a_b_c_e": [6.99, 6.99, 7.23]}, "O": {"largest_shift_A": 0.13, "mean_PBEsol_born_charge_along_a_b_c_e": [-3.18, -3.18, -3.25]}}, "framework's_bonds": {"ideal": 24, "lost": 0, "new": 0}, "valence_edge": {"over_the_mean_potential_at_the_oxygen_cores_eV": 122.17, "elements'_shares": {"O": 0.98}}, "conduction_edge": {"over_the_mean_potential_at_the_oxygen_cores_eV": 124.58, "elements'_shares": {"Ti": 0.94}}}, "changes": {"from": "perovskite SrTiO₃, as a (001) film at 0% biaxial strain", "1000 over the static permittivity normal to the film": {"r²SCAN+rVV10": -0.2, "PBEsol": 0.3, "LDA": 0.4, "methods_agree_on_the_sign": "too close to tell"}, "1000 over the mean static permittivity": {"r²SCAN+rVV10": -0.1, "PBEsol": -0.5, "LDA": 1.7, "methods_agree_on_the_sign": "no", "note": "In r²SCAN+rVV10 this change is only an estimate, since a direction in this cell is too flat to resolve. With a force constant of 0.02 eV/Å² there, 1000 over that cell's permittivity is 2, but it could be from 0 to 3.1. In the LDA this change is only an estimate, since a direction in this cell is too flat to resolve. With a force constant of 0.02 eV/Å² there, 1000 over that cell's permittivity is 2.2, but it could be from 0 to 2.8."}, "the permittivity between fields of ±1 MV/cm normal to the film": {"r²SCAN+rVV10": -38.0, "PBEsol": -21.0, "LDA": -51.0, "methods_agree_on_the_sign": "yes"}, "the gap, in eV": {"r²SCAN+rVV10": 0.01, "PBEsol": -0.02, "LDA": 0.02, "HSE06": 0.01, "dielectric-dependent hybrid": 0.02, "methods_agree_on_the_sign": "too close to tell"}}, "r²SCAN+rVV10_structure": {"cell_A": [[3.91, 0.0, 3.885], [-3.91, 0.0, 3.885], [0.0, -7.819, 0.0]], "fractional_positions": {"Sr": "0.9979 0.0032 0.5027; 0.9979 0.0032 0.0028; 0.4979 0.5032 0.5028; 0.4979 0.5032 0.0027", "Ti": "0.9965 0.5051 0.7543; 0.9966 0.5050 0.2544; 0.4966 0.0050 0.7544; 0.4965 0.0051 0.2543", "O": "0.9885 0.4858 0.4976; 0.0148 0.5092 0.9976; 0.2639 0.2591 0.7472; 0.5148 0.0092 0.4976; 0.2400 0.2352 0.2487; 0.4885 0.9858 0.9976; 0.2402 0.7589 0.7351; 0.2639 0.7352 0.2598; 0.7639 0.2352 0.7598; 0.7400 0.7352 0.7487; 0.7402 0.2589 0.2351; 0.7639 0.7591 0.2472"}}, "notes_on_the_results": {"doubts": ["In r²SCAN+rVV10 and the LDA a vibration that carries a dipole is so soft that the static permittivity normal to the film is uncertain by more than 20%.", "The functionals differ more than twofold on the static permittivity normal to the film.", "The functionals differ more than twofold on the polarisation of its ions' shifts, so their static permittivities are for different states.", "In PBEsol a field of 1 MV/cm seems to switch the cell to another polarisation or form, which may even lie slightly lower, so the permittivity between the fields includes that jump, and may not be reversible.", "In r²SCAN+rVV10, PBEsol and the LDA the cell is polar, so its permittivity may be a frozen ferroelectric's, and far from that at room temperature.", "In r²SCAN+rVV10, PBEsol and the LDA a vibration is so flat that the space group, and the directions of any tilts or polarisation, aren't settled."]}, "run_times": ["a search with the learned potential PET-MAD, 3 runs (20 atoms): 105 to 192 s each on 16 vCPUs (AMD EPYC).", "PBEsol relaxation in VASP, 7 runs (20 atoms): 125 to 1,332 s each on 16 vCPUs (AMD EPYC, Intel Xeon).", "PBEsol forces on displaced atoms in VASP, 6 runs (20 atoms): 1,042 to 1,289 s each on 16 vCPUs (AMD EPYC).", "r²SCAN+rVV10 relaxation in VASP, 4 runs (20 atoms): 293 to 2,132 s each on 16 vCPUs (AMD EPYC, Intel Xeon).", "PBEsol permittivity and Born charges by perturbation theory in VASP, 3 runs (20 atoms): 657 to 1,308 s each on 16 vCPUs (AMD EPYC).", "r²SCAN+rVV10 forces on displaced atoms in VASP, 7 runs (20 atoms): 445 to 933 s each on 16 vCPUs (AMD EPYC, Intel Xeon).", "r²SCAN+rVV10 relaxation under constant forces in VASP, 4 runs (20 atoms): 663 to 1,294 s each on 16 vCPUs (AMD EPYC, Intel Xeon).", "r²SCAN+rVV10 levels on a fine mesh in VASP (20 atoms): 295 s on 16 vCPUs (AMD EPYC).", "PBEsol relaxation under constant forces in VASP, 2 runs (20 atoms): 344 to 403 s each on 16 vCPUs (AMD EPYC, Intel Xeon).", "PBEsol levels on a fine mesh in VASP, 3 runs (20 atoms): 176 to 245 s each on 16 vCPUs (AMD EPYC).", "LDA relaxation in VASP, 3 runs (20 atoms): 518 to 1,963 s each on 16 vCPUs (AMD EPYC, Intel Xeon).", "LDA forces on displaced atoms in VASP, 5 runs (20 atoms): 135 to 503 s each on 16 vCPUs (AMD EPYC, Intel Xeon).", "LDA permittivity and Born charges by perturbation theory in VASP (20 atoms): 731 s on 16 vCPUs (AMD EPYC).", "LDA relaxation under constant forces in VASP, 2 runs (20 atoms): 254 to 667 s each on 16 vCPUs (AMD EPYC).", "LDA levels on a fine mesh in VASP (20 atoms): 271 s on 16 vCPUs (AMD EPYC).", "HSE06 single point in VASP, 2 runs (20 atoms): 371 to 654 s each on 32 vCPUs (AMD EPYC).", "dielectric-dependent hybrid single point in VASP (20 atoms): 291 s on 32 vCPUs (Intel Xeon)."]}